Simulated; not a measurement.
{"material": "amorphous Si₁₅Ge₁₂Se₇₃", "family": "selector and phase-change alloys", "design": {"base": "Se", "second": "Ge", "second_percent": 12, "third": "Si", "third_percent": 15, "fourth": null, "fourth_percent": 0}, "nominal_atomic_percent": {"Ge": 12.0, "Se": 73.0, "Si": 15.0}, "method": "One cell of this glass, which learned potentials quenched from the melt and DFT then relaxed. One cell's values scatter about the glass's. The melts were cooled under a load, which was chosen to bring six trial glasses near their measured densities. So fast a quench leaves more disorder than a real glass has, and the composition may really crystallise or unmix. VASP then calculated the cells in r²SCAN+rVV10 at one k-point, without spin. A cell counts as relaxed if no force is over 0.15 eV/Å. A learned potential proposes how the ions follow a strain or a field, and directions in which it slides are pinned. That can leave one cell's modulus a fifth too high. The moduli are Voigt's averages, an upper bound. Neighbours are counted within 0.4 Å of the sum of their covalent radii but not across four-membered rings, and their means are over the atoms. The mean bond length averages each kind of bond's median. The formation energy is from the elements' crystals and molecules, whose runs had their own cutoff and k-meshes, with no correction. The electrons' responses are plain r²SCAN's. The spectrum is of independent electrons on a finer mesh, with the empty bands raised by HSE06's shift. Tauc's line is fitted where α is 100,000 to 400,000 per cm. The index is at 1550 nm, from that spectrum alone. The index leaves out the defects' absorption, below the Tauc gap or under 0.25 eV in r²SCAN. A nearly gapless cell's index can be a fifth from the others'.", "check_against_measurements": {"summary": "Against measurements on chalcogenide films and glasses, this method's mean error, and its root-mean-square error in a change, were: density 3% low and 4% (32 cases, and 1 with no value); Young's modulus 14% low and 20% (32 cases); index 7% high and 11% (18 cases); dielectric constant κ 4% high and 24% (8 cases, and 2 with no value); Tauc gap 22% low and 29% (27 cases). Over amorphous materials of all sorts, they were 1% high and 2% for 50 bond lengths, and 1% high and 13% for 53 coordination numbers. Between like materials the Tauc gap did no better than predicting no change. There were too few cases to judge dielectric constant κ. No formation energy or thermal conductivity was compared.", "properties": {"density": {"bar": "met", "least_change_taken_as_resolved": "10%"}, "Young's modulus": {"bar": "missed, with an error in a change of 20%, against a bar of 13% and 44% for predicting no change", "least_change_taken_as_resolved": "22%"}, "refractive index": {"bar": "missed, with an error in a change of 11%, against a bar of 3.5% and 22% for predicting no change", "least_change_taken_as_resolved": "13%"}, "mean bond length": {"bar": "missed, with an error in a change of 2.7% among films, against a bar of 2% and 22% for predicting no change", "least_change_taken_as_resolved": "4%"}, "mean coordination number": {"bar": "missed, with an error in a change of 13% (15% among films), against a bar of 10% and 69% for predicting no change", "least_change_taken_as_resolved": "17%"}}, "failed": {"Tauc gap, between like materials": "an error in a change of 29%, against a bar of 9% and 24% for predicting no change"}}, "atoms_in_the_cell": {"Ge": 12, "Se": 73, "Si": 15}, "density_g_per_cm3": 3.872, "youngs_modulus_gpa": 12.497, "mean_coordination": 2.54, "mean_bond_length_angstrom": 2.332, "formation_energy_ev_per_atom": -0.248, "static_dielectric_constant": 7.055, "refractive_index": 2.33, "tauc_gap_ev": 1.459, "bulk_modulus_gpa": 11.756, "shear_modulus_gpa": 4.723, "electronic_dielectric_constant": 5.417, "hse06_gap_between_levels_at_gamma_ev": 1.741, "failures": [], "structure_from_the_learned_potential": {"cubic_cell_side_angstrom": 14.478, "positions_angstrom": {"Ge": [[3.08, 10.13, 7.597], [11.691, 6.33, 9.116], [4.486, 1.91, 11.488], [7.32, 5.837, 12.913], [8.389, 5.481, 4.251], [6.518, 10.356, 8.56], [2.597, 2.955, 14.457], [3.388, 7.744, 0.732], [8.948, 6.119, 7.72], [5.327, 13.697, 13.407], [3.487, 2.356, 7.787], [0.738, 10.956, 10.166]], "Se": [[6.679, 11.773, 13.632], [6.685, 12.699, 8.262], [1.131, 6.256, 12.239], [14.26, 12.659, 11.537], [13.183, 9.635, 13.286], [9.692, 9.897, 13.381], [7.049, 4.077, 5.66], [13.907, 13.656, 5.821], [6.445, 7.988, 13.547], [10.11, 13.001, 4.85], [4.212, 7.569, 12.997], [2.067, 9.968, 11.86], [9.021, 10.036, 1.177], [4.163, 12.914, 11.495], [9.168, 13.888, 1.124], [12.149, 7.431, 1.533], [9.158, 13.947, 10.925], [0.103, 6.969, 4.09], [7.078, 5.13, 10.794], [4.067, 9.811, 1.703], [3.11, 14.212, 5.216], [8.925, 0.99, 7.702], [4.536, 9.309, 9.275], [6.68, 5.513, 7.487], [12.18, 2.206, 1.722], [12.979, 9.898, 6.091], [11.42, 2.145, 5.329], [3.64, 5.64, 9.42], [7.933, 10.24, 10.463], [1.131, 10.568, 3.822], [1.731, 4.769, 1.304], [1.816, 8.187, 6.975], [7.516, 9.272, 6.677], [9.493, 4.168, 2.647], [9.433, 6.322, 14.004], [10.541, 4.217, 8.457], [7.882, 1.136, 4.259], [1.045, 8.25, 0.673], [2.759, 0.289, 11.543], [5.498, 8.869, 5.523], [4.349, 10.889, 5.721], [11.832, 1.216, 12.797], [3.919, 14.083, 0.861], [14.085, 3.382, 10.493], [5.322, 2.118, 9.26], [1.803, 11.983, 8.326], [12.089, 9.494, 2.68], [6.866, 12.115, 3.092], [4.237, 1.836, 1.359], [0.455, 2.387, 4.687], [13.149, 4.636, 14.111], [3.483, 3.842, 12.406], [3.662, 5.818, 2.142], [0.802, 1.366, 14.033], [9.864, 7.852, 9.018], [10.007, 6.493, 5.644], [3.008, 4.648, 7.374], [7.337, 6.981, 2.764], [11.958, 6.47, 11.427], [13.534, 9.352, 9.598], [13.374, 6.376, 7.463], [12.48, 0.609, 9.096], [6.641, 4.289, 0.138], [12.855, 0.059, 2.462], [10.17, 3.305, 10.627], [11.465, 11.285, 12.943], [1.507, 1.111, 8.199], [10.472, 12.064, 8.307], [1.106, 12.042, 0.527], [4.237, 1.773, 5.574], [6.387, 1.223, 12.73], [12.531, 6.014, 3.342], [1.742, 6.887, 10.044]], "Si": [[7.883, 12.005, 1.047], [14.105, 8.574, 7.545], [13.266, 2.365, 14.203], [10.368, 14.223, 8.996], [1.161, 0.649, 5.989], [13.852, 9.153, 4.105], [1.797, 10.154, 1.659], [0.47, 11.067, 13.055], [13.691, 5.097, 11.932], [8.219, 5.461, 1.244], [8.529, 12.227, 9.541], [9.692, 0.646, 5.57], [12.164, 2.163, 10.739], [8.536, 13.657, 3.311], [13.18, 0.925, 4.531]]}}, "structure_relaxed_by_dft": {"cubic_cell_side_angstrom": 14.465, "positions_angstrom": {"Ge": [[3.041, 10.181, 7.562], [11.649, 6.418, 9.111], [4.441, 1.844, 11.521], [7.386, 5.891, 12.864], [8.361, 5.46, 4.258], [6.48, 10.365, 8.505], [2.537, 2.969, 14.432], [3.398, 7.714, 0.679], [8.844, 6.148, 7.759], [5.341, 13.674, 13.503], [3.554, 2.291, 7.834], [0.723, 10.984, 10.166]], "Se": [[6.72, 11.756, 13.638], [6.695, 12.68, 8.05], [1.134, 6.336, 12.174], [14.176, 12.616, 11.587], [13.145, 9.583, 13.408], [9.648, 9.723, 13.149], [7.105, 3.989, 5.68], [13.855, 13.701, 5.882], [6.442, 8.006, 13.559], [10.231, 13.004, 4.896], [4.231, 7.546, 12.929], [2.045, 9.942, 11.833], [9.046, 9.813, 0.986], [4.185, 12.826, 11.608], [9.382, 13.667, 1.113], [12.105, 7.424, 1.629], [9.026, 14.063, 10.82], [0.072, 6.999, 4.158], [7.152, 5.299, 10.699], [4.075, 9.767, 1.702], [3.063, 14.128, 5.3], [8.907, 1.029, 7.613], [4.494, 9.356, 9.244], [6.608, 5.428, 7.479], [12.126, 2.196, 1.735], [12.986, 10.036, 6.154], [11.444, 2.194, 5.308], [3.72, 5.652, 9.391], [7.885, 10.338, 10.421], [1.105, 10.525, 3.816], [1.708, 4.788, 1.314], [1.793, 8.217, 6.976], [7.452, 9.191, 6.652], [9.471, 4.153, 2.644], [9.493, 6.284, 14.018], [10.521, 4.28, 8.45], [7.958, 1.063, 4.101], [1.041, 8.212, 0.659], [2.747, 0.189, 11.605], [5.41, 8.817, 5.519], [4.324, 10.892, 5.675], [11.779, 1.315, 12.81], [3.947, 14.115, 0.962], [14.021, 3.475, 10.466], [5.358, 1.996, 9.326], [1.793, 12.048, 8.34], [11.87, 9.395, 2.908], [7.093, 11.902, 3.116], [4.221, 1.92, 1.336], [0.513, 2.397, 4.677], [13.154, 4.693, 14.116], [3.363, 3.794, 12.334], [3.702, 5.779, 2.071], [0.762, 1.364, 14.046], [9.797, 7.921, 9.004], [9.954, 6.469, 5.684], [3.171, 4.598, 7.362], [7.284, 6.94, 2.758], [11.903, 6.529, 11.426], [13.525, 9.344, 9.625], [13.304, 6.437, 7.431], [12.461, 0.677, 9.134], [6.654, 4.295, 0.055], [12.884, 0.074, 2.458], [10.109, 3.394, 10.619], [11.413, 11.119, 12.708], [1.494, 1.179, 8.253], [10.507, 12.12, 8.342], [1.154, 12.007, 0.522], [4.285, 1.652, 5.63], [6.358, 1.219, 12.785], [12.543, 5.955, 3.371], [1.758, 6.852, 9.945]], "Si": [[8.013, 11.841, 1.017], [14.069, 8.623, 7.548], [13.24, 2.422, 14.215], [10.349, 14.299, 8.964], [1.154, 0.679, 6.048], [13.767, 9.175, 4.167], [1.8, 10.114, 1.661], [0.444, 10.999, 13.074], [13.669, 5.176, 11.927], [8.211, 5.437, 1.222], [8.483, 12.297, 9.448], [9.726, 0.68, 5.507], [12.104, 2.254, 10.751], [8.683, 13.531, 3.284], [13.205, 0.959, 4.522]]}}, "run_times": ["melt and quench on a learned NEP in LAMMPS, and an anneal on PET-MAD-S 1.6, 6 runs (100 atoms): 1,005 to 1,084 s each on 4 vCPUs (AMD EPYC).", "r²SCAN+rVV10 relaxation in VASP, 6 runs (100 atoms): 519 to 5,241 s each on 16 vCPUs (AMD EPYC).", "r²SCAN response to a field in VASP, 4 runs (100 atoms): 1,180 to 2,744 s each on 16 vCPUs (AMD EPYC, Intel Xeon).", "r²SCAN+rVV10 force constants in VASP, 4 runs (100 atoms): 448 to 834 s each on 16 vCPUs (AMD EPYC).", "r²SCAN+rVV10 elastic constants in VASP, 6 runs (100 atoms): 854 to 1,396 s each on 16 vCPUs (AMD EPYC, Intel Xeon).", "HSE06 levels in VASP, 4 runs (100 atoms): 150 to 248 s each on 16 vCPUs (AMD EPYC, Intel Xeon).", "r²SCAN optical spectrum in VASP, 4 runs (100 atoms): 599 to 953 s each on 16 vCPUs (AMD EPYC)."]}